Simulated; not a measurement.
{"formula": "SrZnNpO5", "space_group": "C2/c", "property": "Mössbauer parameters", "of": {"nucleus": "237Np"}, "method": {"name": "r²SCAN", "program": "dft", "known_error": "In our tests its isomer shifts missed 6 measured ones by 6 mm/s on average, of a range of 92."}, "notes": ["The parameters are for atoms at rest. They are calculated with harder PAW data than usual. Velocities are for the γ ray of 59.54 keV. They are calculated without the U, on the structure and in the magnetic order that r²SCAN+U gave. The coupling is eQVzz, for the ground level's tabulated quadrupole moment Q of +3886 mb (Stone, IAEA, INDC(NDS)-0833, 2021).", "The isomer shift is against NpAl₂, from the density at the nucleus by a straight line that is fitted to the measured shifts of 6 sites. So few sites, of which only one is in a metal, make the known error itself unsure. The one of Np(VI) was missed by 16 mm/s when it was left out of the fit. We haven't compared this nucleus's calculated couplings with measured ones.", "Spin–orbit coupling is left out, which can move the gradients at and beside Np. In our tests it moved some heavy elements' by next to nothing, and Bi's in Bi₂Se₃ by over half.", "The gradients are those of the magnetic state, whose order, uneven filling of the orbitals or slight distortion can give a site a gradient or an asymmetry that the structure's symmetry forbids.", "The line was fitted to shifts from −57 to +35 mm/s, so one outside that range may be further off.", "The remaining notes are on the crystal's structure and ground state.", "The ground state's moments on neptunium are the spins alone, without the orbital moments that spin–orbit coupling brings. The real moments on neptunium, and their order, may be quite different, or they may vanish.", "With spin–orbit coupling a gap in r²SCAN+U is usually too narrow, so it needn't be nearer the real one than the gap without.", "r²SCAN+U can choose the wrong magnetic order, or give one to a crystal that really has none."], "caution": "The crystal's structure or ground state is in some doubt; see the notes after the results.", "structure": {"cell": {"a": 7.095, "b": 9.568, "c": 7.953, "beta": 115.22}, "sites": [["Sr", "4e", 0, 0.3298, 0.25], ["Zn", "4e", 0, 0.6912, 0.25], ["Np", "4a", 0, 0, 0], ["O", "4e", 0, 0.0728, 0.25], ["O", "8f", 0.0982, 0.2014, 0.5969], ["O", "8f", 0.1998, 0.4486, 0.9094]], "relaxed_in": "r²SCAN+U (U = 1 eV on Np)", "starting_structure": "a calculated one from the Alexandria database"}, "values": {"sites": {"Np": {"isomer_shift_mm_per_s": -62, "quadrupole_coupling_mm_per_s": null}}}, "ground_state": {"method": "r²SCAN+U", "program": "dft", "energy_above_hull_meV_per_atom": 56, "magnetic_order": "antiferromagnetic"}, "notes_on_the_results": {"notes": ["At Np the calculation gives a quadrupole coupling eQVzz of −45.89 mm/s, from Vzz = −23.5 at 80° to its shortest bond (to O) and η = 0.65, with Vzz in 10²¹ V/m².", "No quadrupole coupling is given as a value, since the f shell may be partly filled, and this calculation can't be relied on for which of its orbitals are filled.", "No hyperfine field is given, since at Np it usually comes mostly from the 5f electrons' orbital moment, which needs spin–orbit coupling.", "The remaining notes are on the crystal's structure and ground state.", "The electrons with a U may settle in several states, and this is the lowest that a search found in this cell.", "The ground state's band edges weren't searched for again with spin–orbit coupling, so its gap with that may be too wide."]}, "run_times": {"this_property": ["r²SCAN single point, 2 runs (32 atoms, spin-polarised): 44 s (24 k-points) and 88 s (80 k-points) on 16 vCPUs (Intel Xeon).", "r²SCAN single point with electric field gradients (32 atoms, 80 k-points, spin-polarised, 800 eV cutoff): 3.1 min on 16 vCPUs (Intel Xeon).", "Together these used 84 vCPU-minutes."]}}